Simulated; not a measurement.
{"formula": "Be4Si2O7(OH)2", "space_group": "Cmc2_1", "property": "the thermal expansion, the Grüneisen parameter, and the volume and bulk modulus when warm", "method": {"name": "quasi-harmonic phonons, starting from the crystal as relaxed in r²SCAN", "program": "The DFT code; the learned potential PET-OMAD; the learned potential PET-MAD; the learned potential PET-OMat", "settings": {"functional": "PBEsol", "axes": false}, "run_in": "PBEsol", "by_quantity": ["bulk modulus: PBEsol, Reuss's bound at 300 K, on the crystal relaxed again in that", "Grüneisen parameter: PBEsol, quasi-harmonic to first order, at 300 K, on the crystal relaxed again in that", "heat capacity: PBEsol, quasi-harmonic to first order, at constant pressure, with the electrons' part, if any, at 300 K, on the crystal relaxed again in that", "linear thermal expansion: PBEsol, quasi-harmonic to first order, at 300 K, on the crystal relaxed again in that; a mean over directions", "mean linear thermal expansion: PBEsol, quasi-harmonic to first order, on the crystal relaxed again in that; a mean over directions"], "in_general": "Phonons at a few wavevectors are calculated with the crystal pulled and pushed, after relaxing it in the chosen functional. Grüneisen's relation gives the expansion, at the volume of 0 K. Further anharmonicity and magnetic disorder are left out. For 50 simple crystals at 300 K, PBEsol and r²SCAN were typically 5–10% off measurement, and one time in ten a quarter off (Adachi, 2009; Corruccini and Gniewek, 1961; others). The DFT code gives the forces and stresses. Our own scripts take the compliance and the phonons by finite differences, and sum over the modes. Learned potentials, on structures that they relaxed, usually guide the choice of wavevectors and swelling.", "caveats": ["Learned potentials only chose its wavevectors and screened its stability.", "This first-order formula was chosen here over the full quasi-harmonic one because it matched measured expansions better, and this crystal may have been among those compared."]}, "caution": "Some of these results are doubtful; see the notes after them.", "values": {"mean_linear_thermal_expansion_at_300_K_by_PBEsol_in_10⁻⁶/K": 7.6, "mean_linear_thermal_expansion_from_300_to_1000_K_by_PBEsol_in_10⁻⁶/K": 11.5, "mean_Grüneisen_parameter_at_300_K_by_PBEsol": 0.58, "thermal_pressure_coefficient_at_300_K_by_PBEsol_in_MPa/K": 1.45, "Reuss_bulk_modulus_at_300_K_by_PBEsol_in_GPa": "64.0 (and 63.1 at 0 K without vibrations)", "heat_capacity_at_constant_pressure_at_300_K_by_PBEsol_in_J/(K·mol_of_atoms)": 13.6, "volume_at_300_K_with_vibrations_by_PBEsol_in_Å³_per_atom": "9.05 (and 8.89 without them)", "mean_linear_thermal_expansion_at_300_K_in_the_full_quasi-harmonic_approximation_by_PBEsol_in_10⁻⁶/K": 7.6, "share_of_the_positive_part_of_the_expansion_at_300_K_that_modes_with_a_negative_Grüneisen_parameter_cancel_by_PBEsol_in_%": 1}, "structure": {"cell": {"a": 8.703, "b": 15.224, "c": 4.564}, "sites": [["Be", "8b", 0.1723, 0.0528, 0], ["Be", "8b", 0.1737, 0.2797, 0.4949], ["H", "4a", 0, 0.1336, 0.7932], ["H", "4a", 0, 0.1997, 0.2804], ["Si", "8b", 0.1749, 0.3859, 0.9966], ["O", "4a", 0, 0.089, 0.9438], ["O", "4a", 0, 0.2439, 0.433], ["O", "4a", 0, 0.4159, 0.9345], ["O", "8b", 0.2065, 0.2905, 0.8448], ["O", "8b", 0.2085, 0.0429, 0.3499], ["O", "8b", 0.2098, 0.3757, 0.345]], "relaxed_in": "r²SCAN", "starting_structure": "a measured one from the Crystallography Open Database"}, "notes_on_the_results": {"notes": ["Thermal expansion, quasi-harmonic to first order, in the DFT code with PBEsol, after relaxing the crystal again in that method, to 8.89 Å³ per atom. The phonons are frozen waves at one special wavevector, in a supercell of 68 atoms, with the crystal pulled and pushed by up to 0.8%. The wavevectors were chosen by the learned potentials PET-OMAD and PET-MAD, which give 7.8 and 7.5 × 10⁻⁶/K for the mean coefficient, on structures that the potentials relaxed and DFT didn't. In our tests on smaller cells such a set typically missed a denser one's mean coefficient by 1%, and one time in ten by 4%.", "At 300 K the mean linear coefficient is 7.6 × 10⁻⁶/K. The mean coefficient is 1.4 at 100 K, 4.6 at 200 K, 9.6 at 400 K, 10.9 at 500 K, 12.3 at 700 K, 13.1 at 1000 K and 13.4 at 1300 K, and averages 11.5 from 300 to 1000 K. The modes and the stiffness are kept as at 0 K, so a real crystal's coefficient usually rises further when hot.", "At 300 K the coefficient is the mean Grüneisen parameter, 0.58, times the heat capacity, 2.49 J/(K cm³), over three times the bulk modulus, 63.9 GPa by Reuss's bound, all at the volume that zero-point motion gives at 0 K. The first two multiply to the thermal pressure coefficient, by which the pressure rises at fixed volume: 1.45 MPa/K. The full quasi-harmonic approximation, which lets the crystal soften as it swells and here, as a simplification, takes each frequency as a straight line in the strain, gives 7.6 × 10⁻⁶/K, and in insulators tends to overshoot.", "The lowest third of the modes, at 268 cm⁻¹ on average and with 73% of their kinetic energy on O, have a Grüneisen parameter of 0.39, and add 2.7 × 10⁻⁶/K to the mean coefficient. For the middle third (589 cm⁻¹, 49% on O) those are 0.89 and 3.8, and for the highest (1229 cm⁻¹, 37% on O) 0.56 and 1.0. In our test, a finer set of wavevectors typically moved such a parameter by under 0.1, but by up to 0.4, and a frequency by up to 6%. Modes with a negative Grüneisen parameter cancel under 1% of what the rest adds.", "Zero-point motion changes the static crystal's volume by +1.53%, and warming to 300 K by a further +0.29%, which makes 9.05 Å³ per atom. That takes the bulk modulus from the static crystal's 63.1 GPa to 64.0. The heat capacity at 300 K is 13.5 J/(K·mol of atoms) at constant volume, and 13.6 at constant pressure.", "The calculated modes' frequencies follow, in cm⁻¹ at the volume of 0 K, with each one's Grüneisen parameter under an even pressure in brackets. At q = (0, 0, 1/2): 2 × 153 (0.25), 2 × 160 (0.27), 2 × 171 (0.30), 2 × 182 (0.69), 2 × 197 (1.31), 2 × 237 (0.39), 2 × 244 (0.61), 2 × 251 (0.29), 2 × 264 (0.66), 2 × 282 (0.69), 2 × 306 (0.03), 2 × 313 (−0.16), 2 × 335 (0.43), 2 × 345 (0.12), 2 × 345 (0.41), 2 × 377 (−0.03), 2 × 397 (0.23), 2 × 410 (0.18), 2 × 418 (0.45), 2 × 454 (0.43), 2 × 460 (0.31), 2 × 502 (0.52), 2 × 525 (0.72), 2 × 552 (2.67), 2 × 582 (1.08), 2 × 594 (0.55), 2 × 596 (2.59), 2 × 639 (0.84), 2 × 667 (1.09), 2 × 682 (1.09), 2 × 703 (0.95), 2 × 727 (0.81), 2 × 747 (0.76), 2 × 756 (0.81), 2 × 760 (0.87), 2 × 773 (0.52), 2 × 777 (0.82), 2 × 794 (0.66), 2 × 839 (0.69), 2 × 859 (0.61), 2 × 879 (0.48), 2 × 920 (0.44), 2 × 952 (0.42), 2 × 963 (0.36), 2 × 966 (0.37), 2 × 1015 (0.37), 2 × 1048 (0.35), 2 × 1099 (0.47), 2 × 1130 (0.35), 2 × 3541 (−0.50), 2 × 3576 (−0.44). Here q is in the reciprocal axes of the conventional cell.", "In DFT the crystal is stable at the wavevectors that were calculated, near the volume that zero-point motion gives it, and hasn't been tested elsewhere. It is stable throughout the zone in the learned potentials PET-OMAD, PET-MAD and PET-OMat, on structures that the potentials relaxed and DFT didn't. Left out are defects, melting and other changes of phase, and any anharmonicity beyond the modes' shift with strain."], "on_the_method": {"caveats": ["The wavevectors were chosen by the learned potentials PET-OMAD and PET-MAD, which give 7.8 and 7.5 × 10⁻⁶/K for the mean coefficient, on structures that the potentials relaxed and DFT didn't. In our tests on smaller cells such a set typically missed a denser one's mean coefficient by 1%, and one time in ten by 4%.", "For the middle third (589 cm⁻¹, 49% on O) those are 0.89 and 3.8, and for the highest (1229 cm⁻¹, 37% on O) 0.56 and 1.0. In our test, a finer set of wavevectors typically moved such a parameter by under 0.1, but by up to 0.4, and a frequency by up to 6%."]}}, "run_times": {"this_calculation": ["PBEsol single point, 66 runs (34 atoms): from 7 s (32 k-points) to 17 s (72 k-points) on 4 vCPUs (AMD EPYC), summing to 12 min.", "PBEsol single point, 56 runs (68 atoms, 3×3×3 k-mesh): 9 to 30 s each on 16 vCPUs, summing to 11 min.", "PBEsol relaxation (34 atoms, 32 k-points, 7 steps): 12 s on 4 vCPUs (AMD EPYC).", "The learned potential PET-OMAD, relaxation, and quasi-harmonic phonons in supercells (34-atom unit cell): 1.8 min on 16 vCPUs (Intel Xeon).", "The learned potential PET-MAD, relaxation, and quasi-harmonic phonons in supercells (34-atom unit cell): 3.0 min on 16 vCPUs (AMD EPYC).", "The learned potential PET-OMat, relaxation, and quasi-harmonic phonons in supercells (34-atom unit cell): 99 s on 16 vCPUs (Intel Xeon).", "Together these used 5.4 vCPU-hours."]}}